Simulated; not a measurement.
{"formula": "Pt9In2Sn", "space_group": "P4/mmm", "property": "orbital make-up of the electronic states", "method": {"name": "r²SCAN, with Löwdin's projections of the states", "program": "our DFT code", "known_error": "In our tests on 61 crystals, our DFT code and VASP agreed within 0.05 eV on a centre and 1 point on a share nine times in ten, but another choice of orbitals often changes a share by 10 to 60% of itself, and typically moves a centre by 0.1 eV, or by 0.3 for an early metal's d and 0.7 for a metal's p."}, "notes": ["Our DFT code projects the states on free atoms' orbitals, made orthogonal by Löwdin's method, and our own script averages over energy, so counts and shares are approximate.", "A shell's centre is the mean energy of the middle 80% of its filled states, over all its element's atoms, and its marks are the means around their 10% and 90% points. Its count includes its share of the bonds, so a formally empty shell has one too.", "Energies are from the Fermi level, and states are counted down to −12 eV, or −17 for In 5s, In 5p, Sn 5s and Sn 5p. A shell may have gaps between its marks, so its centre is a mean and needn't be a level. Weight in a distant band can pull a mark far out, and the centre too.", "Densities of states are of both spins, and are converged to about 5%, except beside narrow peaks and in dips. Those at the Fermi level are averaged over about 0.1 eV, so beside a steep edge they take in its tail.", "The rest of the states lies in shells that aren't named, such as most elements' outer s, or in no orbital, as between the atoms. Most metals' empty p shells aren't projected on, so their neighbours' counts and shares take in part of that weight.", "These states are calculated without spin–orbit coupling, which would split In 5p, Pt 5d and Sn 5p."], "caution": "The crystal's structure or ground state is in some doubt; see the notes after the results.", "structure": {"cell": {"a": 4.016, "c": 12.052}, "sites": [["Pt", "1a", 0, 0, 0], ["Pt", "2e", 0, 0.5, 0.5], ["Pt", "2g", 0, 0, 0.3329], ["Pt", "4i", 0, 0.5, 0.1666], ["In", "2h", 0.5, 0.5, 0.3349], ["Sn", "1c", 0.5, 0.5, 0]], "relaxed_in": "r²SCAN", "starting_structure": "a calculated one from the Alexandria database"}, "values": {"filled_shells": {"Pt 5d": {"electrons_per_atom": 9.0, "centre_eV": -3.17, "lower_mark_eV": -5.5, "upper_mark_eV": -1.0}, "In 5s": {"electrons_per_atom": 1.2, "centre_eV": -6.24, "lower_mark_eV": -9.0, "upper_mark_eV": -0.5}, "In 5p": {"electrons_per_atom": 2.1, "centre_eV": -4.69, "lower_mark_eV": -7.6, "upper_mark_eV": -1.6}, "Sn 5s": {"electrons_per_atom": 1.4, "centre_eV": -7.84, "lower_mark_eV": -10.6, "upper_mark_eV": -0.8}, "Sn 5p": {"electrons_per_atom": 2.5, "centre_eV": -5.17, "lower_mark_eV": -7.6, "upper_mark_eV": -1.8}}, "states_at_the_fermi_level_per_eV_per_atom": 0.65, "mean_states_per_eV_per_atom_in_ranges_from_the_fermi_level": {"−1.5 to 0 eV": 0.93, "−0.3 to 0 eV": 0.8, "0 to 0.3 eV": 0.46, "0 to 1.5 eV": 0.28}, "shares_at_the_fermi_level_percent": {"Pt 5d": 88, "In 5s": 4, "In 5p": 2, "Sn 5p": 1, "Sn 5s": 1, "the rest": 5}, "states_at_the_fermi_level_per_eV_per_atom_of_its_element": {"Pt 5d": 0.76, "In 5s": 0.14, "In 5p": 0.088, "Sn 5s": 0.041, "Sn 5p": 0.1}}, "ground_state": {"method": "r²SCAN", "program": "our DFT code", "energy_above_hull_meV_per_atom": 2, "magnetic_order": "none"}, "notes_on_the_results": {"notes": ["Within 1.5 eV of the Fermi level the density of states, per eV and atom and averaged over about 0.1 eV, is highest (1.52) at the lower end of that range. Within 1.5 eV of the Fermi level it is lowest (0.075) at +0.60 eV.", "The remaining notes are on the crystal's structure and ground state.", "Spin–orbit coupling takes the ground state's density of states at the Fermi level from 0.65 to 0.47 per eV per atom. So large a change may come from a sharp peak, and is then unreliable."]}, "run_times": {"this_property": ["Our DFT code, r²SCAN single point with density of states (12 atoms, 243 k-points, 1,536-point k-mesh for the density of states): 25 s on 16 vCPUs (AMD EPYC)."]}}